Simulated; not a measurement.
{"formula": "BaAg2SiSe2S2", "space_group": "C2", "property": "effective masses", "method": {"name": "r²SCAN+rVV10 without spin–orbit coupling or phonons, as the bare bands' conductivity masses, averaged over each edge's carriers at 300 K", "program": "The DFT code and BoltzTraP2 26.3.1", "known_error": "In our tests against HSE06 with spin–orbit coupling, r²SCAN's mean masses were 8% off for the electrons of 12 semiconductors and 13% off for the holes of nine, which were mostly too light."}, "notes": ["A carrier's mass is the harmonic mean over directions.", "The distance to the next band is the least at one k-point, among the states within 0.1 eV of the edge.", "Coordinates of k are in the reciprocal axes of the conventional cell.", "The remaining notes are on the crystal's structure and ground state.", "r²SCAN+rVV10 puts Cu's and Ag's filled d levels too high, so such a compound's gap is typically 0.6 to 1.1 eV too narrow, and can close."], "values": {"electron_mass_mₑ": 0.26, "electron_masses_by_direction_mₑ": {"at 5° from c": 0.19, "along b": 0.26, "at 5° from the normal to the bc plane": 0.41}, "electron_density_of_states_mass_mₑ": 0.26, "effective_density_of_conduction_states_at_300_K_per_cm3": 3.4e+18, "conduction_bottom_at": "Γ", "distance_to_the_next_conduction_band_eV": 1.42, "hole_mass_mₑ": 0.42, "hole_masses_by_direction_mₑ": {"at 3° from c": 0.34, "along b": 0.4, "at 3° from the normal to the bc plane": 0.61}, "hole_density_of_states_mass_mₑ": 0.42, "effective_density_of_valence_states_at_300_K_per_cm3": 6.9e+18, "valence_top_at": "zone-boundary point k = (1, 0, 0)", "distance_to_the_next_valence_band_eV": 1.49}, "structure": {"cell": {"a": 10.512, "b": 7.022, "c": 6.848, "beta": 129.98}, "sites": [["Ag", "4c", 0.1968, 0, 0.2116], ["Ba", "2a", 0, 0.4939, 0], ["Si", "2b", 0, 0.017, 0.5], ["Se", "4c", 0.1518, 0.817, 0.8416], ["S", "4c", 0.1547, 0.1906, 0.4742]], "relaxed_in": "r²SCAN+rVV10", "starting_structure": "a calculated one from the Open Quantum Materials Database"}, "ground_state": {"method": "r²SCAN+rVV10", "program": "dft", "energy_above_hull_meV_per_atom": 12, "magnetic_order": "none"}, "run_times": {"this_property": ["r²SCAN+rVV10 single point with band energies, 5 runs (8 atoms, 5×5×5 k-mesh): from 10 s (bands at 88 k-points) to 14 s (bands at 320 k-points) on 16 vCPUs (AMD EPYC), summing to 61 s.", "BoltzTraP2, band interpolation and Boltzmann transport (8 atoms, 2 bands, 440 irreducible k-points): 6 s on 4 vCPUs (AMD EPYC).", "Together these used 17 vCPU-minutes."]}}